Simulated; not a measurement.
{"formula": "LaNbO4", "space_group": "I4_1/amd", "property": "orbital make-up of the electronic states", "method": {"name": "r²SCAN, with Löwdin's projections of the states", "program": "our DFT code", "known_error": "In our tests on 61 crystals, our DFT code and VASP agreed within 0.05 eV on a centre and 1 point on a share nine times in ten, but another choice of orbitals often changes a share by 10 to 60% of itself, and typically moves a centre by 0.1 eV, or by 0.3 for an early metal's d and 0.7 for a metal's p."}, "notes": ["Our DFT code projects the states on free atoms' orbitals, made orthogonal by Löwdin's method, and our own script averages over energy, so counts and shares are approximate.", "A shell's centre is the mean energy of the middle 80% of its filled states, over all its element's atoms, and its marks are the means around their 10% and 90% points. Its count includes its share of the bonds, so a formally empty shell has one too.", "What a shell has below the lowest energy that is counted, as in the 2s bands of N, O and F, is left out, so its count can be short.", "Energies are from the valence-band top, and states are counted down to −12 eV. A shell may have gaps between its marks, so its centre is a mean and needn't be a level. Weight in a distant band can pull a mark far out, and the centre too.", "The shares of the highest filled and the lowest empty state are means over any states that are degenerate with them. Those within 0.3 eV can differ, since a flatter band nearby can outweigh that state.", "The rest of the states lies in shells that aren't named, such as most elements' outer s, or in no orbital, as between the atoms. Most metals' empty p shells aren't projected on, so their neighbours' counts and shares take in part of that weight.", "The d shell of La is wide enough to take in part of the neighbours' states, so its weight in the filled states can be too high.", "The f shell of La is empty in the free atom, so its count is mixed in from other states, and its weight in the filled states depends much on the projection.", "r²SCAN puts the empty f levels of La too low, so their share of the lowest empty states can be too high.", "The remaining notes are on the crystal's structure and ground state.", "In a wide-gap oxide of Ti, V, Nb, Ta, Mo or W, the gap in r²SCAN is typically 0 to 15% below the measured edge of absorption, by our tests."], "caution": "The crystal's structure or ground state is in some doubt; see the notes after the results.", "structure": {"origin_choice": 2, "cell": {"a": 7.589, "c": 6.881}, "sites": [["La", "4a", 0, 0.75, 0.125], ["Nb", "4b", 0, 0.25, 0.375], ["O", "16h", 0, 0.0657, 0.1996]], "relaxed_in": "r²SCAN", "starting_structure": "a calculated one from the Alexandria database"}, "values": {"filled_shells": {"La 5d": {"electrons_per_atom": 1.1, "centre_eV": -2.03, "lower_mark_eV": -3.2, "upper_mark_eV": -0.8}, "La 4f": {"electrons_per_atom": 0.2, "centre_eV": -1.14, "lower_mark_eV": -2.6, "upper_mark_eV": -0.3}, "Nb 4d": {"electrons_per_atom": 2.7, "centre_eV": -2.57, "lower_mark_eV": -3.2, "upper_mark_eV": -1.7}, "O 2p": {"electrons_per_atom": 4.8, "centre_eV": -1.43, "lower_mark_eV": -3.0, "upper_mark_eV": -0.3}}, "shares_within_0.3_eV_of_the_valence_band_top_percent": {"O 2p": 96, "La 4f": 1, "La 5d": 1, "the rest": 3}, "shares_within_0.3_eV_of_the_conduction_band_bottom_percent": {"Nb 4d": 54, "La 5d": 30, "O 2p": 9, "La 4f": 4, "the rest": 4}, "shares_of_the_highest_filled_state_percent": {"O 2p": 96, "La 4f": 1, "the rest": 3}, "shares_of_the_lowest_empty_state_percent": {"Nb 4d": 55, "La 5d": 37, "O 2p": 6, "the rest": 2}}, "ground_state": {"method": "r²SCAN", "program": "our DFT code", "energy_above_hull_meV_per_atom": 77, "magnetic_order": "none"}, "notes_on_the_results": {"notes": ["The remaining notes are on the crystal's structure and ground state.", "The crystal lies 77 meV per atom above another structure of this formula, a measured one (COD 1525401) in space group C2/c."]}, "run_times": {"this_property": ["Our DFT code, r²SCAN single point with density of states (12 atoms, 5×5×5 k-mesh, 11×11×11 k-mesh for the density of states): 11 s on 16 vCPUs (AMD EPYC)."]}}